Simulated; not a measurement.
{"formula": "Al2VF9", "space_group": "P-3m1", "property": "refractive index and optical absorption", "method": {"name": "r²SCAN+U by independent particles, moved to HSE06's gap, without excitons, local fields, phonons or spin–orbit coupling", "program": "dft", "known_error": "We have no test on magnets, and in our tests on 54 other crystals with direct gaps over 1.2 eV, it missed the refractive index measured below the gap by 3% on average."}, "notes": ["In a magnet one shift for all transitions is crude, and those within an ion's own shell, which colour many such crystals, are missing.", "The onsets share the error of HSE06's gap. In our tests on 44 magnetic insulators of 3d metals, HSE06 missed the measured gap, mostly an edge of absorption, by 0.7 eV on average, and was usually too wide.", "The remaining notes are on the crystal's structure and ground state.", "In our tests on five chlorides and bromides, the gap in r²SCAN with a U was up to 1.5 eV too narrow. We have tested no fluoride, whose gap may be several eV too narrow.", "r²SCAN+U can choose the wrong magnetic order, or give one to a crystal that really has none."], "caution": "Some of these results are doubtful; see the notes after them.", "values": {"refractive_index_at_long_wavelengths": 1.39, "electronic_permittivity": 1.95, "refractive_index_at_589_nm": 1.4, "birefringence_at_long_wavelengths": 0.005, "birefringence_at_589_nm": 0.005, "abbe_number": 80, "onset_of_direct_absorption_at_1_per_μm_eV": 3.75, "onset_above_band_gap_eV": 0.17, "onset_of_direct_absorption_at_10_per_μm_eV": 7.23, "direct_absorption_at_589_nm_per_μm": 0, "efficiency_of_an_ideal_solar_cell_0.5_μm_thick_by_direct_absorption_percent": 0.3}, "structure": {"cell": {"a": 5.207, "c": 6.418}, "sites": [["Al", "2d", "1/3", "2/3", 0.3427], ["V", "1a", 0, 0, 0], ["F", "3f", 0.5, 0, 0.5], ["F", "6i", 0.1723, 0.8277, 0.178]], "relaxed_in": "r²SCAN+U (U = 1 eV on V)", "starting_structure": "a calculated one, made by putting other elements into a structure from the Materials Project or the Crystallography Open Database and relaxing it with the learned potential PET-OMat"}, "ground_state": {"method": "r²SCAN+U", "program": "dft", "energy_above_hull_meV_per_atom": 22, "magnetic_order": "ferromagnetic", "kind_of_order_is_decided_in_this_method": false}, "notes_on_the_results": {"notes": ["Every transition is moved up by 1.84 eV, which makes the least direct gap 3.72 eV, as in HSE06. The band gap in HSE06 is 3.58 eV, and without phonons nothing is absorbed between the two.", "The transition across r²SCAN+U's least direct gap, at L, is forbidden or nearly so: its Kane energy 2|p|²/m is under 0.01 eV. No transition at that point up to 3.0 eV higher has a mean Kane energy of 1 eV.", "Some polarisation reaches 1 per μm at 3.72 eV, but from 3.90 to 6.74 eV none does, and only at 6.83 eV do they all. By axis, it is first reached at 3.73 eV across c and 6.79 eV along c. In between, the strongest absorption falls back to 0.00 per μm, at 4.04 eV.", "Up to 11 eV, the mean ε₂, smoothed, has peaks of 0.46 at 7.5 eV, 0.39 at 8.8 eV and 1.1 at 9.9 eV.", "A weaker band lies below the main absorption, and the onset at 1 per μm may be either's.", "The remaining notes are on the crystal's structure and ground state.", "The magnetic order is undecided, since the lowest states are too close to rank with confidence.", "The gap depends on the order: in r²SCAN+U and on the same k-points, another state, with opposed spins and no net moment, has a gap that is 0.10 eV wider."]}, "run_times": {"this_property": ["HSE06 single point with band energies (12 atoms, 48 k-points, bands at 6 k-points, spin-polarised): 23 s on 16 vCPUs (Intel Xeon 6975P-C).", "r²SCAN+U single point with independent-particle optics, 2 runs (12 atoms, 256 k-points, spin-polarised): 27 s (1 k-point for the optics, 23 empty bands) and 1.7 min (40 empty bands) on 16 vCPUs (AMD EPYC).", "Together these used 41 vCPU-minutes."]}}